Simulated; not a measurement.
{"formula": "Ag3Bi3SnS8", "space_group": "R-3m", "property": "phonon spectrum", "method": {"name": "harmonic phonons by finite displacements in r²SCAN", "program": "The DFT code for the forces and phonopy 4.13 for the interpolation, with our own scripts for the force constants and sums", "known_error": "In our tests of r²SCAN on insulators without moments, the highest optical frequency at Γ, without any longitudinal shift, was typically 1.3% from the measured one (91 crystals) and the entropy at 298 K 1.2% (62), with nine in ten within about 6 and 4%, but one soft polar mode was 30% too low."}, "notes": ["The force constants are from frozen waves at 4 distinct wavevectors, on a superlattice that is at least 15 Å across.", "The LO–TO splitting is from Born charges and ε∞ found by perturbation theory with r²SCAN.", "The sums over the modes are given whether or not the crystal survives to each temperature, and leave out anharmonicity and thermal expansion.", "An instability between the calculated wavevectors could be missed, as could a weak one to a uniform strain.", "The Debye temperature is that of a Debye spectrum with the same mean frequency, and can lie far from the usual one, which rests on the sound waves.", "The dispersion's lines are in the reciprocal axes of the conventional cell, and run from Γ up to the wave that doubles the primitive cell. A point with * is interpolated, which is least sure for the lowest branches, and can make a real mode imaginary. At ζ = 0 the longitudinal modes have their shift for that direction.", "Wavevectors q are in the reciprocal axes of the conventional cell.", "The vibrations are calculated without spin–orbit coupling, which can shift them with such heavy atoms.", "The remaining notes are on the crystal's structure and ground state.", "r²SCAN puts Cu's and Ag's filled d levels too high, so such a compound's gap is typically 0.6 to 1.1 eV too narrow, and can close.", "With spin–orbit coupling a gap in r²SCAN is usually too narrow, so it needn't be nearer the real one than the gap without."], "values": {"has_imaginary_modes": false, "highest_frequency_cm-1": 278, "optical_frequencies_at_gamma_cm-1": [39, 42, 42, 48, 57, 57, 59, 60, 60, 65, 65, 67, 67, 77, 91, 106, 106, 112, 129, 129, 146, 156, 156, 192, 192, 192, 194, 194, 195, 195, 199, 203, 207, 207, 229, 246, 250, 250, 260, 267, 267, 269], "frequencies_at_zone_boundary_cm-1": {"q = (1/2, 0, 1/2)": [20, 26, 38, 42, 44, 51, 53, 53, 55, 58, 60, 61, 62, 66, 70, 77, 81, 84, 87, 91, 93, 95, 100, 103, 129, 129, 141, 194, 208, 208, 210, 211, 219, 221, 226, 229, 237, 239, 250, 251, 254, 255, 257, 262, 266], "q = (0, 0, 3/2)": [21, 21, 40, 45, 53, 53, 54, 54, 59, 59, 62, 62, 65, 75, 75, 76, 76, 76, 80, 87, 93, 93, 97, 106, 131, 131, 157, 201, 201, 210, 210, 212, 214, 214, 227, 227, 232, 238, 240, 240, 252, 262, 262, 263, 278], "q = (0, 1/2, 1)": [28, 36, 39, 42, 44, 54, 56, 56, 61, 64, 66, 67, 70, 76, 80, 88, 89, 93, 98, 108, 109, 114, 122, 137, 146, 165, 188, 190, 192, 195, 201, 202, 206, 214, 223, 229, 240, 242, 243, 248, 248, 250, 256, 258, 260]}, "dispersion_cm-1": {"(ζ, 0, 0)": {"ζ = 0": [0, 0, 0, 39, 42, 43, 48, 57, 57, 59, 60, 61, 65, 67, 67, 71, 77, 91, 106, 112, 123, 129, 145, 155, 156, 191, 192, 192, 192, 194, 195, 195, 199, 203, 207, 207, 229, 238, 246, 250, 255, 260, 267, 267, 269], "ζ = 3/4*": [34, 36, 41, 45, 51, 52, 56, 56, 59, 61, 63, 66, 67, 69, 72, 79, 81, 82, 93, 97, 98, 110, 125, 126, 146, 155, 160, 163, 182, 188, 204, 209, 213, 221, 224, 229, 232, 242, 244, 250, 253, 260, 260, 264, 271], "ζ = 3/2": [28, 36, 39, 42, 44, 54, 56, 56, 61, 64, 66, 67, 70, 76, 80, 88, 89, 93, 98, 108, 109, 114, 122, 137, 146, 165, 188, 190, 192, 195, 201, 202, 206, 214, 223, 229, 240, 242, 243, 248, 248, 250, 256, 258, 260]}, "(ζ, ζ, 0)": {"ζ = 0": [0, 0, 0, 39, 42, 43, 48, 57, 57, 59, 60, 61, 65, 67, 67, 71, 77, 91, 106, 112, 123, 129, 145, 155, 156, 191, 192, 192, 192, 194, 195, 195, 199, 203, 207, 207, 229, 238, 246, 250, 255, 260, 267, 267, 269], "ζ = 1/3*": [30, 31, 41, 46, 50, 52, 56, 57, 61, 61, 62, 63, 65, 70, 75, 86, 88, 93, 98, 100, 106, 111, 121, 121, 138, 155, 163, 171, 173, 184, 210, 210, 221, 222, 228, 237, 239, 243, 246, 248, 252, 254, 256, 258, 262], "ζ = 1/2": [28, 36, 39, 42, 44, 54, 56, 56, 61, 64, 66, 67, 70, 76, 80, 88, 89, 93, 98, 108, 109, 114, 122, 137, 146, 165, 188, 190, 192, 195, 201, 202, 206, 214, 223, 229, 240, 242, 243, 248, 248, 250, 256, 258, 260]}, "(0, 0, ζ)": {"ζ = 0": [0, 0, 0, 39, 42, 42, 48, 57, 57, 60, 60, 60, 65, 65, 67, 67, 78, 102, 106, 106, 112, 129, 129, 145, 156, 156, 192, 192, 192, 194, 194, 195, 195, 199, 207, 207, 217, 229, 250, 250, 260, 267, 267, 268, 269], "ζ = 3/4*": [14, 14, 40, 43, 46, 48, 48, 59, 59, 59, 59, 63, 63, 67, 68, 68, 79, 93, 93, 97, 106, 118, 118, 124, 134, 134, 174, 199, 199, 200, 200, 205, 207, 207, 217, 217, 228, 232, 246, 246, 256, 265, 265, 266, 275], "ζ = 3/2": [21, 21, 40, 45, 53, 53, 54, 54, 59, 59, 62, 62, 65, 75, 75, 76, 76, 76, 80, 87, 93, 93, 97, 106, 131, 131, 157, 201, 201, 210, 210, 212, 214, 214, 227, 227, 232, 238, 240, 240, 252, 262, 262, 263, 278]}}, "density_of_states": {"bin_width_cm-1": 20, "percent_of_modes": [0, 5, 15, 15, 8, 7, 4, 4, 4, 4, 8, 8, 12, 5]}, "mean_frequency_cm-1": 140, "mean_frequency_by_element_cm-1": {"Ag": 65, "Bi": 74, "Sn": 129, "S": 194}, "debye_temperature_of_the_mean_frequency_K": 269, "widest_gap_cm-1": 0, "zero_point_energy_meV_per_atom": 26.0, "vibrational_free_energy_meV_per_atom": {"50 K": 25, "100 K": 18, "200 K": -7, "298 K": -44, "600 K": -199, "1000 K": -465}, "vibrational_entropy_J_per_K_mol_atoms": {"50 K": 7.2, "100 K": 16.9, "200 K": 31.0, "298 K": 40.3, "600 K": 57.2, "1000 K": 69.9}, "isochoric_heat_capacity_J_per_K_mol_atoms": {"50 K": 10.5, "100 K": 17.6, "200 K": 22.5, "298 K": 23.8, "600 K": 24.6, "1000 K": 24.8}, "isochoric_specific_heat_at_298_K_J_per_g_K": 0.269, "mean_on_site_force_constant_N_per_m": {"Ag": 31, "Bi": 89, "Sn": 152, "S": 78}, "rms_displacement_along_one_axis_at_298_K_Å": {"Ag": 0.152, "Bi": 0.115, "Sn": 0.102, "S": 0.128}, "rms_displacement_along_one_axis_at_0_K_Å": {"Ag": 0.052, "Bi": 0.037, "Sn": 0.039, "S": 0.058}, "rms_displacement_by_axis_at_298_K_Å": {"Ag": {"c": 0.135, "perpendicular to c": 0.16}, "Bi": {"c": 0.132, "perpendicular to c": 0.105}, "Sn": {"c": 0.109, "perpendicular to c": 0.099}, "S": {"c": 0.124, "perpendicular to c": 0.129}}}, "structure": {"cell": {"a": 7.962, "c": 19.09}, "sites": [["Ag", "9d", 0.5, 0, 0.5], ["Bi", "9e", 0.5, 0, 0], ["Sn", "3a", 0, 0, 0], ["S", "6c", 0, 0, 0.2481], ["S", "18h", 0.1522, 0.8478, 0.0801]], "relaxed_in": "r²SCAN", "starting_structure": "a calculated one from the Alexandria database"}, "ground_state": {"method": "r²SCAN", "program": "dft", "energy_above_hull_meV_per_atom": 8, "magnetic_order": "none"}, "notes_on_the_results": {"notes": ["The optical frequencies at Γ are without the shift of the longitudinal modes, which takes none above the highest.", "The zone's boundary is listed only where a wave doubles the cell. The softest mode there has 61% of its kinetic energy on S and 36% on Bi. S moves furthest.", "The spectrum has no gap wider than 6 cm⁻¹."]}, "run_times": {"this_property": ["r²SCAN single point (15 atoms, 6×6×6 k-mesh): 30 s on 4 vCPUs (AMD EPYC).", "r²SCAN single point, 49 runs: from 25 s (15 atoms, 6×6×6 k-mesh) to 93 s (30 atoms, 108 k-points) on 16 vCPUs, summing to 47 min.", "r²SCAN DFPT permittivity and Born charges with their ground state (15 atoms, 4×4×4 k-mesh, further k-points of its own for the field's response): 51 s on 16 vCPUs (AMD EPYC).", "phonopy, phonon spectrum and thermal properties from given force constants (15 atoms): 3 s on 4 vCPUs (AMD EPYC).", "phonopy, phonon density of states from given force constants (15 atoms): 2 s on 4 vCPUs (AMD EPYC).", "phonopy, phonon dispersion from given force constants (15 atoms): 2 s on 4 vCPUs (AMD EPYC).", "Together these used 13 vCPU-hours."]}}